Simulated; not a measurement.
{"formula": "HgAu2S2", "space_group": "C2/m", "property": "effective masses", "method": {"name": "r²SCAN+rVV10 without spin–orbit coupling or phonons, as the bare bands' conductivity masses, averaged over each edge's carriers at 300 K", "program": "The DFT code and BoltzTraP2 26.3.1", "known_error": "In our tests against HSE06 with spin–orbit coupling, r²SCAN's mean masses were 8% off for the electrons of 12 semiconductors and 13% off for the holes of nine, which were mostly too light."}, "notes": ["A carrier's mass is the harmonic mean over directions.", "The distance to the next band is the least at one k-point, among the states within 0.1 eV of the edge.", "Spin–orbit coupling on its heavy atoms can change the masses markedly.", "Coordinates of k are in the reciprocal axes of the conventional cell.", "The remaining notes are on the crystal's structure and ground state.", "The gap in r²SCAN+rVV10 is typically 20 to 30% too narrow, by our tests.", "With spin–orbit coupling a gap in r²SCAN+rVV10 is usually too narrow, so it needn't be nearer the real one than the gap without."], "structure": {"cell": {"a": 6.858, "b": 6.769, "c": 5.148, "beta": 92.18}, "sites": [["Hg", "2a", 0, 0, 0], ["Au", "4f", 0.25, 0.25, 0.5], ["S", "4i", 0.3041, 0, 0.7978]], "relaxed_in": "r²SCAN+rVV10", "starting_structure": "a calculated one from the Open Quantum Materials Database"}, "values": {"electron_mass_mₑ": 0.27, "electron_masses_by_direction_mₑ": {"at 11° from [10−1]": 0.14, "along b": 0.36, "at 5° from [101]": 1.2}, "electron_mass_within_layers_mₑ": 0.2, "electron_density_of_states_mass_mₑ": 0.39, "effective_density_of_conduction_states_at_300_K_per_cm3": 6.1e+18, "conduction_bottom_at": "zone-boundary point k = (1, 0, 0)", "distance_to_the_next_conduction_band_eV": 1.56, "hole_mass_mₑ": 0.79, "hole_masses_by_direction_mₑ": {"at 3° from a": 0.41, "along b": 0.88, "at 3° from the normal to the ab plane": 4.4}, "hole_mass_within_layers_mₑ": 0.91, "hole_density_of_states_mass_mₑ": 1.1, "effective_density_of_valence_states_at_300_K_per_cm3": 3.1e+19, "valence_top_at": "zone-boundary point k = (0, 0, 0.5)", "distance_to_the_next_valence_band_eV": 0.23}, "ground_state": {"method": "r²SCAN+rVV10", "program": "dft", "energy_above_hull_meV_per_atom": 0, "magnetic_order": "none"}, "run_times": {"this_property": ["r²SCAN+rVV10 single point with band energies (5 atoms, 96 k-points, bands at 131 k-points): 14 s on 4 vCPUs (Intel Xeon).", "r²SCAN+rVV10 single point with band energies, 4 runs (5 atoms, 96 k-points): from 4 s (bands at 292 k-points) to 12 s (bands at 259 k-points) on 16 vCPUs (Intel Xeon), summing to 32 s.", "BoltzTraP2, band interpolation and Boltzmann transport (5 atoms, 3 bands, 646 irreducible k-points): 10 s on 4 vCPUs (AMD EPYC).", "Together these used 10 vCPU-minutes."]}}